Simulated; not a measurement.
{"material": "amorphous SiO₂/largely crystalline HfO₂ with an oxide layer of C, at 10.9×10¹⁴ cations/cm²", "family": "thinner and thicker dipole layers between amorphous silica and largely crystalline hafnia", "design": {"dopant": "C", "codopant": null, "share": 50, "cations": 12}, "added_cations_1e14_per_cm2": {"C": 10.88}, "method": "Learned potentials made this structure. NEP89 quenched the two films, and PET-MAD relaxed them, and then, with every mass set to 25 u, melted the middle of the stack at 5000 K, held it at 3200 K for 4.5 ps, cooled it to 1400 K in 9 ps and then to 100 K, and relaxed it. r²SCAN at 500 eV (PAW, Γ point, dipole correction) then relaxed it for up to 12 steps, towards 0.12 eV/Å. Atoms tagged 0 stayed where the potentials put them, and those tagged 2 moved as one body. The undoped stacks' and crystalline oxides' values were calculated beforehand in the DFT code, with the same PAW files. A threshold shift is the vacuum step of a blank, which is the same stack with a layer of HfO₂, less this stack's. In trials with C alone, at eight cations a cell, no chain of bonds joined the silica to the hafnia in 12 of 16 cells. The shift of such a cell is that of two separate faces with the oxide between them, and not of a bonded gate stack. About half of the carbon was free CO₂. The blank's layer has as many cations as this one. What HSE06 adds to the blank is taken from a blank with eight. No cell was tested for whether bonds still join the silica to the hafnia.", "check_against_measurements": "At this dose the method failed its check. With La, Al and Y, mean shifts from the blank were 0.37 V off, where predicting no shift gives 0.29, though the three came out in the measured order. From the stack with no layer, which wasn't the check's zero, they were 0.20 V off. The measured values were interpolated or scaled from other doses, and the other elements and quantities are unchecked at this one. No measured shift was compared for C.", "limits": "There is no silicon channel, gate metal or fixed charge, and the layer was put at the interface by hand. The potentials have no explicit long-range electrostatics. PET-MAD's energies favour large dipoles more than r²SCAN's do, so it probably exaggerates differences between layers. The slab's free faces can set its gap. The melt's height is fixed by an assumed volume for each oxide, which the added thickness mostly repeats.", "note": "This is one small glass. Its step scatters from glass to glass by 0.6 to 1.2 V, depending on the layer, so only the mean of many is a prediction. A state's shares are as the DFT code divides it among the atoms, and another division would give other shares.", "zero_of_the_shifts": "The blank only adds HfO₂ to HfO₂, which should shift nothing, yet its vacuum step lies 0.41 ± 0.05 V from that of the stack with no layer, for an unknown cause. So the zero of these shifts is unsure by about that much, and those from the blank were mostly more negative than the measured ones.", "r2SCAN": {"vacuum_step_hafnia_less_silica_eV": 0.272, "slab_gap_eV": 3.711, "highest_filled_state_shares": {"Si": 0.0, "O": 0.95, "Hf": 0.05, "C": 0.0}, "lowest_empty_state_shares": {"Si": 0.32, "O": 0.68, "Hf": 0.0, "C": 0.01}, "threshold_shift_V": -1.788, "largest_force_left_eV_per_angstrom": 0.873, "dopants": {"C": {"effective_coordination_number": 2.2, "oxygen_bond_angstrom": 1.19, "share_of_its_oxygens_on_Si": 0.07, "share_of_its_oxygens_on_Hf": 0.26}}, "Si_O_Si_bridges": 47, "oxygens_on_one_Si": 2, "O_O_bonds": 0}, "structure_from_the_learned_potentials": {"cell_angstrom": [10.5, 10.5, 32.0], "elements": "Si Si O O O Si O Si Si O O Si O O Si O O O O O O Si O O Si Si Si Si O O O Si O O O O Si O Si O O O O O Si O O O Si O O Si O Si O O Si O O O Si O Si O O O O O Si O Si O Hf O Hf O O O O O O O O O Hf Hf Hf Hf O O O O O O O Hf Hf Hf O O O O O Hf Hf O O O O Hf O Hf O O O Hf O Hf Hf O Hf O O Hf O O O O Hf Hf Hf O Hf O O O O O Hf O Hf O O O O O C C O C O O C O O C C O O O O O O C C O O O O O O O O O O C C C C O", "tags": "110100111011100001001011010000100110001000000011011111000101111100111011111111111121212121222112112221222221222212122122121212212121112121111222111111111111111111111111111111111111", "positions_angstrom": [[0.894, 5.48, 10.678], [5.75, 7.544, 9.403], [6.332, 1.3, 5.071], [8.488, 3.47, 14.879], [5.314, 8.679, 8.279], [4.929, 1.329, 5.925], [6.695, 4.474, 16.012], [9.244, 3.68, 9.954], [1.068, 0.193, 11.69], [9.841, 3.925, 6.798], [6.451, 3.733, 13.062], [8.814, 1.109, 11.854], [1.006, 3.744, 11.248], [1.359, 10.039, 5.318], [8.41, 9.022, 7.265], [3.289, 8.158, 5.498], [5.456, 6.79, 6.294], [9.806, 5.106, 10.232], [3.045, 9.826, 7.511], [9.927, 9.384, 6.836], [4.504, 6.63, 9.892], [8.284, 3.799, 7.26], [3.102, 2.36, 10.21], [10.243, 0.707, 12.55], [10.483, 0.13, 5.963], [0.249, 7.717, 11.131], [7.74, 1.018, 5.845], [6.879, 6.454, 6.989], [4.402, 2.863, 6.005], [0.426, 1.409, 6.833], [0.87, 1.099, 10.358], [3.821, 6.833, 6.277], [3.861, 0.31, 5.235], [5.949, 2.096, 14.661], [5.043, 1.578, 11.935], [8.003, 7.577, 6.66], [0.567, 2.962, 7.224], [3.082, 6.84, 7.755], [1.492, 2.607, 10.227], [7.867, 2.301, 6.832], [8.279, 9.181, 8.857], [9.19, 0.723, 5.092], [6.716, 6.516, 8.608], [3.444, 5.372, 5.651], [4.472, 10.071, 8.284], [1.948, 3.514, 6.65], [7.601, 1.395, 12.861], [4.253, 0.037, 9.853], [2.856, 9.693, 5.88], [0.712, 7.019, 9.767], [8.94, 2.457, 10.9], [3.447, 5.806, 8.953], [6.574, 8.28, 10.588], [6.14, 2.076, 12.997], [8.104, 3.951, 8.852], [0.556, 2.949, 8.842], [3.469, 4.04, 6.6], [0.974, 9.119, 11.469], [7.447, 10.14, 6.627], [4.118, 5.706, 17.661], [6.822, 3.512, 14.662], [2.64, 0.525, 12.057], [8.339, 4.333, 16.254], [9.04, 5.71, 16.67], [3.98, 4.497, 8.105], [5.157, 0.792, 7.458], [2.317, 5.18, 9.883], [8.221, 10.419, 10.974], [3.781, 1.09, 11.01], [7.414, 4.981, 6.564], [8.066, 8.921, 10.428], [9.136, 7.995, 11.193], [9.415, 9.036, 21.627], [1.678, 4.833, 19.893], [7.523, 1.084, 22.817], [5.814, 0.038, 22.993], [5.482, 7.308, 16.682], [5.802, 2.512, 23.282], [0.367, 10.246, 18.057], [6.964, 10.305, 17.508], [2.323, 5.296, 22.842], [9.334, 0.094, 22.974], [2.328, 9.518, 26.92], [4.621, 9.78, 14.261], [2.326, 2.834, 25.395], [2.516, 3.84, 21.436], [5.825, 8.083, 25.4], [2.415, 9.095, 21.537], [4.076, 6.68, 24.914], [4.21, 5.017, 21.145], [9.328, 9.514, 26.925], [7.576, 9.202, 25.108], [2.325, 1.458, 26.867], [9.589, 7.855, 23.177], [2.349, 0.033, 22.997], [4.078, 0.169, 26.492], [0.2, 6.024, 19.782], [9.34, 3.414, 21.312], [2.326, 6.708, 26.87], [0.576, 9.202, 25.105], [0.579, 6.681, 24.913], [9.39, 4.439, 19.185], [0.576, 3.952, 25.102], [5.826, 2.835, 25.395], [7.577, 0.168, 26.493], [2.324, 4.267, 26.921], [7.575, 6.682, 24.914], [6.545, 7.153, 20.761], [4.075, 1.431, 24.911], [7.577, 5.418, 26.493], [0.579, 1.43, 24.909], [9.327, 2.834, 25.394], [7.469, 2.536, 21.369], [5.828, 4.263, 26.924], [0.572, 10.138, 21.232], [4.076, 5.418, 26.496], [7.578, 1.43, 24.91], [5.672, 8.974, 21.626], [0.577, 5.418, 26.492], [9.327, 6.705, 26.868], [0.649, 1.18, 22.786], [4.077, 3.952, 25.107], [2.27, 7.874, 23.216], [9.327, 8.084, 25.399], [8.224, 6.413, 13.95], [4.08, 9.204, 25.103], [9.326, 1.454, 26.863], [10.213, 5.178, 21.743], [2.328, 8.084, 25.398], [4.084, 1.193, 22.784], [0.577, 0.169, 26.491], [3.96, 7.774, 21.22], [4.19, 6.394, 22.757], [7.58, 9.803, 21.29], [5.826, 9.512, 26.929], [8.741, 7.013, 20.506], [9.327, 4.265, 26.922], [2.352, 2.564, 23.22], [5.808, 3.901, 21.752], [4.084, 10.265, 21.199], [0.692, 6.53, 22.892], [5.828, 1.452, 26.862], [7.577, 3.952, 25.105], [5.824, 6.703, 26.87], [2.626, 1.763, 18.458], [9.208, 2.274, 19.376], [1.861, 2.502, 15.341], [7.8, 7.485, 14.086], [7.521, 5.162, 20.949], [4.8, 6.498, 17.166], [0.731, 6.419, 12.057], [8.724, 3.2, 17.424], [4.818, 6.042, 13.372], [2.216, 9.327, 19.108], [5.713, 5.175, 23.166], [7.645, 9.404, 17.761], [1.294, 9.807, 18.568], [10.104, 9.131, 15.36], [4.939, 1.619, 18.43], [0.499, 6.304, 15.706], [3.65, 9.893, 16.364], [0.678, 2.549, 21.264], [4.14, 2.559, 21.287], [7.586, 6.449, 20.749], [9.124, 3.279, 18.658], [1.503, 1.421, 15.111], [2.225, 3.575, 15.579], [5.583, 7.927, 23.255], [7.377, 8.553, 14.23], [8.323, 8.507, 18.054], [1.66, 8.911, 14.314], [5.512, 6.634, 12.661], [0.134, 6.677, 17.887], [9.361, 2.628, 23.18], [0.79, 7.566, 21.015], [0.634, 9.01, 14.842], [4.138, 9.836, 15.309], [3.787, 1.69, 18.441], [10.332, 6.247, 16.689], [4.141, 5.45, 14.106]]}, "structure_after_r2SCAN": {"cell_angstrom": [10.5, 10.5, 32.0], "elements": "Si Si O O O Si O Si Si O O Si O O Si O O O O O O Si O O Si Si Si Si O O O Si O O O O Si O Si O O O O O Si O O O Si O O Si O Si O O Si O O O Si O Si O O O O O Si O Si O Hf O Hf O O O O O O O O O Hf Hf Hf Hf O O O O O O O Hf Hf Hf O O O O O Hf Hf O O O O Hf O Hf O O O Hf O Hf Hf O Hf O O Hf O O O O Hf Hf Hf O Hf O O O O O Hf O Hf O O O O O C C O C O O C O O C C O O O O O O C C O O O O O O O O O O C C C C O", "tags": "110100111011100001001011010000100110001000000011011111000101111100111011111111111121212121222112112221222221222212122122121212212121112121111222111111111111111111111111111111111111", "positions_angstrom": [[0.894, 5.541, 10.654], [5.756, 7.549, 9.402], [6.332, 1.3, 5.071], [7.58, 4.001, 15.366], [5.314, 8.679, 8.279], [4.929, 1.329, 5.925], [5.364, 4.609, 15.866], [9.338, 3.691, 9.866], [1.027, 0.225, 11.764], [9.841, 3.925, 6.798], [6.055, 3.829, 13.037], [8.778, 1.21, 11.838], [0.966, 3.751, 11.223], [1.359, 10.039, 5.318], [8.41, 9.022, 7.265], [3.289, 8.158, 5.498], [5.456, 6.79, 6.294], [9.886, 5.147, 10.05], [3.045, 9.826, 7.511], [9.927, 9.384, 6.836], [4.517, 6.63, 9.898], [8.284, 3.799, 7.26], [3.076, 2.352, 10.202], [10.197, 0.817, 12.563], [10.483, 0.13, 5.963], [0.228, 7.75, 11.246], [7.74, 1.018, 5.845], [6.879, 6.454, 6.989], [4.402, 2.863, 6.005], [0.426, 1.409, 6.833], [0.858, 1.07, 10.375], [3.821, 6.833, 6.277], [3.861, 0.31, 5.235], [5.666, 2.088, 14.565], [5.056, 1.527, 11.855], [8.003, 7.577, 6.66], [0.567, 2.962, 7.224], [3.082, 6.84, 7.755], [1.473, 2.586, 10.25], [7.867, 2.301, 6.832], [8.279, 9.181, 8.857], [9.19, 0.723, 5.092], [6.716, 6.516, 8.608], [3.444, 5.372, 5.651], [4.472, 10.071, 8.284], [1.948, 3.514, 6.65], [7.582, 1.65, 12.813], [4.204, 0.012, 9.843], [2.856, 9.693, 5.88], [0.792, 7.14, 9.875], [8.989, 2.486, 10.819], [3.459, 5.813, 8.956], [6.57, 8.294, 10.591], [6.049, 2.152, 12.952], [8.104, 3.951, 8.852], [0.556, 2.949, 8.842], [3.469, 4.04, 6.6], [0.917, 9.134, 11.725], [7.447, 10.14, 6.627], [2.654, 5.495, 17.812], [6.083, 3.689, 14.682], [2.614, 0.551, 12.076], [6.85, 4.76, 16.627], [7.22, 6.231, 17.115], [3.98, 4.497, 8.105], [5.157, 0.792, 7.458], [2.312, 5.21, 9.882], [8.18, 10.46, 11.028], [3.752, 1.073, 10.999], [7.414, 4.981, 6.564], [8.056, 8.967, 10.438], [9.118, 8.032, 11.2], [7.075, 9.439, 22.301], [-0.673, 5.238, 20.562], [5.17, 1.46, 23.5], [3.47, 0.403, 23.695], [3.561, 7.332, 16.717], [3.458, 2.88, 23.946], [-1.283, 11.197, 18.517], [5.43, 11.441, 17.703], [-0.029, 5.679, 23.514], [6.991, 0.476, 23.648], [-0.033, 9.885, 27.602], [3.12, 10.365, 15.368], [-0.035, 3.201, 26.077], [0.146, 4.223, 22.127], [3.464, 8.45, 26.082], [0.064, 9.473, 22.257], [1.715, 7.046, 25.596], [1.85, 5.376, 21.8], [6.966, 9.881, 27.607], [5.214, 9.568, 25.79], [-0.036, 1.825, 27.549], [7.231, 8.239, 23.842], [-0.018, 0.416, 23.696], [1.717, 0.536, 27.174], [-2.101, 6.473, 20.451], [6.973, 3.824, 21.966], [-0.035, 7.075, 27.552], [-1.785, 9.568, 25.787], [-1.782, 7.047, 25.596], [7.103, 4.973, 19.719], [-1.785, 4.318, 25.784], [3.465, 3.202, 26.077], [5.216, 0.534, 27.175], [-0.037, 4.633, 27.603], [5.214, 7.048, 25.596], [4.22, 7.495, 21.488], [1.714, 1.797, 25.593], [5.216, 5.785, 27.176], [-1.782, 1.796, 25.591], [6.965, 3.201, 26.076], [5.135, 2.892, 22.023], [3.466, 4.63, 27.606], [-1.762, 10.543, 21.893], [1.715, 5.785, 27.178], [5.216, 1.797, 25.592], [3.331, 9.341, 22.334], [-1.784, 5.784, 27.174], [6.966, 7.072, 27.55], [-1.709, 1.578, 23.455], [1.716, 4.319, 25.789], [-0.093, 8.249, 23.908], [6.965, 8.451, 26.081], [6.418, 6.87, 13.772], [1.718, 9.571, 25.785], [6.965, 1.821, 27.545], [7.871, 5.577, 22.398], [-0.034, 8.451, 26.08], [1.734, 1.556, 23.485], [-1.784, 0.536, 27.173], [1.612, 8.143, 21.916], [1.851, 6.748, 23.435], [5.23, 10.19, 21.977], [3.465, 9.879, 27.611], [6.403, 7.395, 21.127], [6.966, 4.631, 27.604], [-0.029, 2.946, 23.892], [3.456, 4.254, 22.393], [1.742, 10.63, 21.922], [-1.668, 6.916, 23.585], [3.466, 1.819, 27.544], [5.216, 4.319, 25.787], [3.462, 7.07, 27.552], [1.076, 2.904, 19.149], [6.882, 2.807, 19.919], [-0.503, 3.342, 16.388], [6.244, 8.018, 13.674], [5.219, 5.513, 21.579], [3.105, 6.407, 17.254], [0.628, 6.37, 12.095], [6.913, 3.688, 17.893], [2.71, 6.345, 13.912], [0.039, 9.758, 19.79], [3.383, 5.535, 23.798], [6.038, 10.646, 18.284], [-0.635, 10.482, 19.158], [8.311, 10.176, 15.643], [3.329, 3.285, 19.604], [-1.494, 7.396, 16.401], [2.139, 10.965, 17.38], [-1.696, 2.944, 21.907], [1.764, 2.926, 21.995], [5.266, 6.808, 21.408], [6.974, 3.804, 19.194], [-0.529, 2.261, 15.958], [-0.476, 4.42, 16.842], [3.231, 8.284, 23.945], [6.087, 9.167, 13.579], [6.63, 9.835, 18.87], [0.035, 9.757, 15.103], [3.186, 7.185, 13.268], [-1.984, 7.292, 18.588], [7.008, 3.019, 23.828], [-1.552, 7.978, 21.716], [-1.079, 9.958, 15.374], [2.632, 10.664, 16.371], [2.2, 3.096, 19.369], [8.36, 7.033, 17.334], [2.269, 5.498, 14.573]]}, "run_times": ["melt and quench of 2 cells with the learned potential PET-MAD, 64 runs (180 atoms): 2,877 to 6,051 s each on 4 vCPUs (AMD EPYC, Intel Xeon).", "r²SCAN relaxation, 117 runs (180 atoms): 285 to 1,718 s each on 16 vCPUs (AMD EPYC, Intel Xeon).", "HSE06 single point, 3 runs (180 atoms): 545 to 676 s each on 16 vCPUs (AMD EPYC).", "r²SCAN relaxation, 4 runs (180 atoms): 902 to 1,943 s each on 16 vCPUs (AMD EPYC, Intel Xeon)."]}